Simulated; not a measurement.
{"formula": "SnGe3O8", "space_group": "Immm", "property": "a calculation that gave no result", "of": {"calculation": "a search for hops in a learned potential", "settings": {"ion": "Sn", "by": "interstitial"}}, "method": {"name": "a search for hops in a learned potential, for the crystal as relaxed in r²SCAN", "program": "UPET 0.3.1, and the DFT code"}, "notes": ["The remaining notes are on the crystal's structure and ground state.", "The gap of an oxide of Zn, Cd, In or tetravalent Sn in r²SCAN is often half the real one."], "structure": {"cell": {"a": 5.914, "b": 6.322, "c": 6.424}, "sites": [["Sn", "2a", 0, 0, 0], ["Ge", "2b", 0, 0.5, 0.5], ["Ge", "4f", 0.2527, 0.5, 0], ["O", "4i", 0, 0, 0.3144], ["O", "4j", 0.5, 0, 0.3107], ["O", "8n", 0.2667, 0.1998, 0]], "relaxed_in": "r²SCAN", "starting_structure": "an ordered model of a disordered alloy, made by putting other elements into a structure from the Materials Project or the Crystallography Open Database and relaxing it with the learned potential PET-OMat"}, "ground_state": {"method": "r²SCAN", "program": "dft", "energy_above_hull_meV_per_atom": 42, "magnetic_order": "none"}, "notes_on_the_results": {"notes": ["No barrier is given for interstitial Sn, since the search in the learned potential failed to reach the saddle of a hop that may decide the barrier, and a second search, in PET-OMat, gave no sound path either. So DFT had no sound path to calculate. The search ran in the learned potential PET-MAD, in a supercell of 48 atoms that repeats every 8.7 Å, with the crystal's lattice held. The interstitial and its saddles were then relaxed again in a cell of 288 atoms (14.9 Å), whose energies are given. The potential has no notion of charge. The interstitial can rest in several forms. Form A is at (0.50, 0.19, 0.16), with 4 O at 1.97 to 2.03 Å and 1 Ge at 2.37 Å. Form B, which is 0.55 eV lower, is at (0.27, 0.17, 0.31), with 4 O at 1.99 to 2.06 Å, 1 more O at 2.34 Å and 1 Ge at 2.36 Å. Energies are counted from the interstitial's lowest form. The interstitial's lowest hops are one from form B to form B, of 1.25 Å, with its saddle at 0.28 eV (2.50 in the smaller cell); one from form B to form A, of 1.66 Å, at 2.00 eV in the smaller cell; one from form B to form B, of 2.18 Å along b, at 2.02 eV. A saddle that is given only for the smaller cell couldn't be followed into the larger. Of 10 candidate hops, 4 were followed to a saddle, and 1 of those proved to be several hops in a row. As the potential relaxes them, without DFT, the hops that it followed to a saddle cross the crystal along a at 2.00 eV, which fails a check and may be far off. That figure doesn't count as a value. Halfway along, and roughly relaxed by the potential in the smaller cell, one hop whose saddle wasn't reached lies at 0.90 eV. The search broke down there, so that is no result. Its band had its highest image at 56.62 eV when given up, which is no result either. The search was then repeated with PET-OMat as the potential. As the potential relaxes them, without DFT, the hops that it followed to a saddle cross the crystal along a at 1.41 eV, which is at best an upper limit. That figure doesn't count as a value. Halfway along, and roughly relaxed by the potential in the smaller cell, 3 hops whose saddles weren't reached lie at 1.08 eV, 1.34 eV and 1.50 eV. The search broke down there, so that is no result. Their bands had their highest images at 8.26 eV, 58.41 eV and 59.54 eV when given up, which is no result either. Every barrier, place, length and energy here, but the perfect crystal's, comes from structures that the learned potential relaxed and DFT didn't. Fixed settings of the search for hops, unless a run says otherwise: BFGS relaxes the defect's forms to 0.015 eV/Å or for 150 steps, whichever comes first. A band starts with 5 to 9 images between its ends, and has springs of 1 eV/Å² and the improved tangent. FIRE moves it to 0.3 eV/Å or for 25 steps, and then, with its top image climbing and looser limits for the others, to 0.04 eV/Å or for 80 steps. A band that passes a resting place is split there. A top image that hasn't settled is then moved on its own, by BFGS. A hop is given up if its ends relax to other places, if over 0.12 eV/Å is left on its top image, or if an atom jumps over 2.2 Å between images. In a larger cell BFGS relaxes each form and saddle to 0.01 eV/Å or for 110 steps, with a saddle kept from moving along its band. Any band still running 120 minutes into the search is stopped, and so is any relaxation at 180 minutes. Within one search, any second potential only recalculates the energies, with no atom moved, and its figures aren't given here."]}, "run_times": {"this_calculation": ["The learned potential PET-MAD, relaxations and nudged elastic bands for an interstitial's hops (49 atoms, at least 4 paths, minima and saddles relaxed again with 289 atoms): 14 min on 16 vCPUs (AMD EPYC).", "The learned potential PET-OMat, relaxations and nudged elastic bands for an interstitial's hops (49 atoms, at least 6 paths, minima and saddles relaxed again with 289 atoms): 21 min on 16 vCPUs (Intel Xeon).", "Together these used 9.5 vCPU-hours."]}}